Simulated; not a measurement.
{"material": "amorphous SiO₂/largely crystalline HfO₂ with an oxide layer of 75% Nd and 25% In", "family": "dipole layers between amorphous silica and largely crystalline hafnia", "design": {"dopant": "In", "codopant": "Nd", "share": 75}, "added_cations_1e14_per_cm2": {"In": 1.81, "Nd": 5.44}, "method": "Learned potentials made this structure. NEP89 quenched the two films, and PET-MAD relaxed them, and then, with every mass set to 25 u, melted the middle of the stack at 5000 K, held it at 3200 K for 4.5 ps, cooled it to 1400 K in 9 ps and then to 100 K, and relaxed it. r²SCAN in our DFT code at 500 eV (PAW, Γ point, dipole correction) then relaxed it for up to 12 steps, towards 0.12 eV/Å. Atoms tagged 0 stayed where the potentials put them, and those tagged 2 moved as one body. The undoped stacks' and crystalline oxides' values were calculated beforehand in our DFT code, with the same PAW files. A threshold shift is the vacuum step of a blank, which is the same stack with a layer of HfO₂, less this stack's. The learned potential is poor for open 4f shells, so it melted La in place of Nd, and only the DFT relaxation tells the two apart. There Nd is trivalent, with its 4f electrons held in the core, so their levels are left out of the gap.", "check_against_measurements": "This method missed its check: for six elements, differences between mean shifts were 0.32 V off, where 0.25 was allowed and predicting no change gives 0.44. That supports a large change's direction, and not its size. The other quantities are unchecked. No measured shift was compared for In. No measured shift was compared for Nd.", "limits": "There is no silicon channel, gate metal or fixed charge, and the layer was put at the interface by hand. The potentials have no explicit long-range electrostatics. PET-MAD's energies favour large dipoles more than r²SCAN's do, so it probably exaggerates differences between layers. The slab's free faces can set its gap. The melt's height is fixed by an assumed volume for each oxide, which the added thickness mostly repeats.", "note": "This is one small glass. Its step scatters from glass to glass by 0.6 to 1.2 V, depending on the layer, so only the mean of many is a prediction. A state's shares are as our DFT code divides it among the atoms, and another division would give other shares.", "caution": "Some of these results are doubtful; see the notes after them.", "zero_of_the_shifts": "The blank only adds HfO₂ to HfO₂, which should shift nothing, yet its vacuum step lies 0.26 ± 0.05 V from that of the stack with no layer, for an unknown cause. So the zero of these shifts is unsure by about that much, and those from the blank were mostly more negative than the measured ones.", "threshold_shift_of_all_cells_V": {"mean": -0.506, "standard_error": 0.07, "cells": 128, "mean_from_the_stack_with_no_layer": -0.242}, "r2SCAN": {"vacuum_step_hafnia_less_silica_eV": -0.265, "slab_gap_eV": 3.723, "highest_filled_state_shares": {"O": 0.96, "Si": 0.0, "Hf": 0.04, "Nd": 0.0, "In": 0.0}, "lowest_empty_state_shares": {"O": 0.57, "Si": 0.02, "Hf": 0.11, "Nd": 0.06, "In": 0.24}, "threshold_shift_V": -1.379, "largest_force_left_eV_per_angstrom": 0.053, "dopants": {"In": {"effective_coordination_number": 5.44, "oxygen_bond_angstrom": 2.186, "share_of_its_oxygens_on_Si": 0.33, "share_of_its_oxygens_on_Hf": 0.75}, "Nd": {"effective_coordination_number": 5.04, "oxygen_bond_angstrom": 2.379, "share_of_its_oxygens_on_Si": 0.39, "share_of_its_oxygens_on_Hf": 0.68}}, "Si_O_Si_bridges": 41, "oxygens_on_one_Si": 14, "O_O_bonds": 0}, "structure_from_the_learned_potentials": {"cell_angstrom": [10.5, 10.5, 29.0], "elements": "O O O O O O Si Si Si O O O Si O Si Si Si Si O O O O O Si O O O Si O O Si O O O Si O O O Si O O Si O O O O O Si Si O Si O O O O O Si O O Si O Si O Si Si Si O O Si O O O O Hf Hf O Hf Hf O O Hf O O O Hf O O O O O O O Hf O Hf O O O O O Hf Hf O O O Hf Hf Hf O Hf O Hf O O O Hf O Hf O O O O O Hf O O O O O Hf O O Hf O Hf O O O Hf O O Hf Hf O O Nd O Nd O O O Nd O O In Nd O In Nd Nd O O O O", "tags": "11001100000011010001100001110101101101101100000100001011100001010101011112222112122221212122212121222122211211112112121221211112221211111111221211111111111111111111", "positions_angstrom": [[0.062, 5.43, 12.429], [3.646, 5.349, 10.461], [2.245, 6.961, 5.807], [9.739, 0.756, 5.02], [1.144, 7.099, 10.802], [7.383, 9.908, 9.597], [4.377, 3.445, 6.588], [8.325, 4.834, 6.369], [2.793, 5.748, 6.735], [3.972, 4.904, 5.956], [1.731, 2.239, 8.659], [9.006, 8.667, 5.348], [4.711, 9.195, 11.373], [4.232, 7.925, 10.381], [6.05, 4.673, 8.597], [9.412, 2.093, 11.991], [5.438, 9.182, 6.425], [8.047, 7.608, 6.145], [8.058, 1.578, 6.791], [0.073, 2.181, 10.792], [6.126, 8.78, 12.064], [2.16, 9.079, 7.558], [0.265, 2.458, 6.597], [9.608, 6.411, 8.38], [4.755, 3.789, 8.149], [6.922, 4.049, 9.774], [9.984, 7.65, 17.492], [0.358, 8.515, 11.174], [3.973, 8.956, 5.749], [7.264, 5.761, 11.829], [6.451, 1.424, 6.669], [8.181, 3.204, 11.816], [3.113, 4.713, 12.981], [10.213, 9.863, 7.228], [0.329, 5.703, 10.852], [0.97, 4.483, 10.041], [1.187, 9.284, 5.15], [5.664, 6.2, 9.088], [3.743, 4.172, 11.602], [9.506, 5.06, 7.481], [9.434, 6.061, 9.946], [3.901, 8.283, 17.211], [5.422, 9.258, 8.068], [1.712, 4.614, 7.207], [3.032, 2.526, 6.475], [6.487, 8.022, 6.018], [5.645, 2.652, 5.957], [4.093, 6.56, 9.503], [9.346, 2.083, 5.931], [3.34, 6.514, 8.048], [2.411, 8.58, 6.022], [6.914, 4.845, 7.216], [9.913, 10.496, 15.262], [8.411, 7.38, 7.754], [0.394, 9.341, 9.746], [8.703, 0.669, 12.19], [1.397, 2.888, 10.161], [0.404, 7.352, 8.151], [8.251, 6.157, 5.432], [1.647, 2.975, 7.229], [6.047, 0.08, 5.865], [2.443, 8.906, 13.341], [5.942, 1.275, 8.202], [6.958, 4.204, 11.413], [10.173, 9.781, 5.606], [5.964, 10.422, 9.102], [8.738, 3.546, 5.447], [4.906, 10.454, 10.35], [0.667, 8.96, 8.171], [2.798, 2.939, 11.027], [9.352, 8.132, 11.748], [3.697, 9.6, 12.55], [2.131, 9.365, 20.128], [2.035, 4.389, 22.447], [9.033, 4.383, 22.453], [0.284, 0.248, 22.156], [0.289, 6.973, 23.549], [3.786, 0.07, 19.578], [2.244, 8.232, 17.314], [7.287, 5.498, 22.168], [1.57, 5.728, 14.078], [7.287, 0.249, 22.162], [5.538, 5.829, 23.98], [0.268, 2.97, 21.964], [3.785, 1.72, 23.548], [9.216, 9.44, 20.257], [2.034, 0.58, 23.965], [7.057, 0.822, 15.753], [5.532, 3.017, 23.933], [0.053, 10.134, 17.682], [2.044, 8.273, 23.912], [3.803, 8.222, 21.96], [0.28, 1.721, 23.547], [5.318, 9.602, 20.407], [3.794, 6.975, 23.548], [10.295, 2.377, 13.32], [9.039, 8.27, 23.925], [8.081, 4.834, 14.294], [2.04, 5.833, 23.971], [2.027, 3.02, 23.914], [5.539, 9.635, 22.444], [0.272, 8.869, 19.254], [9.035, 0.575, 23.973], [3.788, 0.249, 22.154], [5.544, 8.271, 23.923], [7.226, 2.784, 19.715], [0.325, 2.084, 15.148], [5.538, 4.384, 22.456], [2.13, 2.16, 16.134], [3.715, 3.211, 19.805], [2.353, 4.571, 20.366], [2.17, 4.068, 16.752], [5.53, 0.574, 23.971], [2.948, 5.537, 15.607], [6.5, 5.885, 16.367], [7.283, 1.721, 23.555], [2.634, 1.648, 19.369], [9.034, 9.634, 22.446], [7.772, 9.127, 17.187], [9.042, 5.827, 23.977], [3.793, 2.97, 21.967], [4.462, 7.209, 18.413], [3.791, 5.497, 22.163], [8.652, 0.49, 17.007], [0.845, 4.55, 18.064], [6.822, 3.541, 17.908], [7.97, 1.172, 18.785], [9.026, 3.018, 23.931], [7.281, 2.968, 21.97], [2.037, 9.639, 22.44], [5.247, 1.723, 19.432], [0.285, 5.496, 22.162], [0.687, 8.832, 16.033], [7.597, 6.678, 18.687], [9.777, 5.498, 18.747], [9.218, 2.449, 16.269], [4.613, 7.94, 15.831], [7.985, 7.78, 14.621], [8.147, 7.19, 16.606], [5.558, 4.32, 20.225], [0.283, 8.22, 21.962], [7.291, 6.975, 23.555], [7.695, 3.972, 15.943], [7.293, 8.219, 21.965], [0.515, 6.886, 19.638], [2.795, 6.806, 20.088], [8.779, 4.188, 19.999], [7.405, 7.812, 10.324], [5.754, 3.482, 15.411], [4.26, 9.834, 17.769], [0.32, 7.201, 14.8], [7.74, 10.007, 13.784], [8.968, 5.286, 16.913], [0.805, 4.139, 15.129], [5.829, 5.449, 18.334], [4.985, 6.029, 14.58], [5.368, 3.863, 11.85], [8.846, 6.415, 13.284], [7.17, 8.833, 19.466], [5.135, 1.852, 16.697], [2.086, 9.572, 14.768], [3.932, 3.979, 17.904], [1.175, 9.232, 12.342], [2.78, 7.324, 13.464]]}, "structure_after_r2SCAN": {"cell_angstrom": [10.5, 10.5, 29.0], "elements": "O O O O O O Si Si Si O O O Si O Si Si Si Si O O O O O Si O O O Si O O Si O O O Si O O O Si O O Si O O O O O Si Si O Si O O O O O Si O O Si O Si O Si Si Si O O Si O O O O Hf Hf O Hf Hf O O Hf O O O Hf O O O O O O O Hf O Hf O O O O O Hf Hf O O O Hf Hf Hf O Hf O Hf O O O Hf O Hf O O O O O Hf O O O O O Hf O O Hf O Hf O O O Hf O O Hf Hf O O Nd O Nd O O O Nd O O In Nd O In Nd Nd O O O O", "tags": "11001100000011010001100001110101101101101100000100001011100001010101011112222112122221212122212121222122211211112112121221211112221211111111221211111111111111111111", "positions_angstrom": [[0.035, 5.338, 12.346], [3.651, 5.324, 10.432], [2.245, 6.961, 5.807], [9.739, 0.756, 5.02], [1.112, 7.07, 10.754], [7.395, 9.857, 9.553], [4.377, 3.445, 6.588], [8.325, 4.834, 6.369], [2.793, 5.748, 6.735], [3.972, 4.904, 5.956], [1.731, 2.239, 8.659], [9.006, 8.667, 5.348], [4.722, 9.175, 11.347], [4.207, 7.919, 10.362], [6.05, 4.673, 8.597], [9.354, 2.026, 11.88], [5.438, 9.182, 6.425], [8.047, 7.608, 6.145], [8.058, 1.578, 6.791], [0.022, 2.156, 10.69], [6.143, 8.738, 12.007], [2.16, 9.079, 7.558], [0.265, 2.458, 6.597], [9.608, 6.411, 8.38], [4.755, 3.789, 8.149], [6.938, 4.028, 9.738], [9.851, 7.551, 17.261], [0.338, 8.492, 11.127], [3.973, 8.956, 5.749], [7.23, 5.756, 11.762], [6.451, 1.424, 6.669], [8.176, 3.189, 11.755], [3.144, 4.66, 12.938], [10.213, 9.863, 7.228], [0.308, 5.671, 10.8], [0.966, 4.469, 9.979], [1.187, 9.284, 5.15], [5.679, 6.204, 9.092], [3.749, 4.125, 11.549], [9.506, 5.06, 7.481], [9.398, 6.045, 9.928], [3.738, 8.17, 16.968], [5.422, 9.258, 8.068], [1.712, 4.614, 7.207], [3.032, 2.526, 6.475], [6.487, 8.022, 6.018], [5.645, 2.652, 5.957], [4.099, 6.551, 9.498], [9.346, 2.083, 5.931], [3.34, 6.514, 8.048], [2.411, 8.58, 6.022], [6.914, 4.845, 7.216], [9.766, 10.389, 15.059], [8.411, 7.38, 7.754], [0.386, 9.35, 9.725], [8.609, 0.628, 12.053], [1.367, 2.872, 10.141], [0.404, 7.352, 8.151], [8.251, 6.157, 5.432], [1.647, 2.975, 7.229], [6.047, 0.08, 5.865], [2.429, 8.837, 13.26], [5.942, 1.275, 8.202], [6.959, 4.191, 11.377], [10.173, 9.781, 5.606], [5.984, 10.412, 9.096], [8.738, 3.546, 5.447], [4.926, 10.449, 10.346], [0.667, 8.96, 8.171], [2.768, 2.912, 11.006], [9.335, 8.108, 11.68], [3.712, 9.556, 12.536], [2.01, 9.223, 19.866], [1.892, 4.269, 22.167], [8.89, 4.263, 22.173], [0.141, 0.127, 21.875], [0.146, 6.852, 23.268], [3.652, -0.037, 19.302], [2.083, 8.109, 17.074], [7.144, 5.378, 21.888], [1.526, 5.648, 13.96], [7.144, 0.129, 21.882], [5.395, 5.709, 23.699], [0.125, 2.849, 21.684], [3.642, 1.599, 23.268], [9.084, 9.311, 20.003], [1.891, 0.459, 23.685], [6.958, 0.807, 15.58], [5.389, 2.897, 23.653], [-0.07, 10.038, 17.478], [1.901, 8.152, 23.631], [3.66, 8.101, 21.68], [0.137, 1.601, 23.267], [5.175, 9.501, 20.131], [3.651, 6.854, 23.268], [10.279, 2.258, 13.186], [8.896, 8.15, 23.645], [8.049, 4.76, 14.129], [1.897, 5.712, 23.691], [1.884, 2.899, 23.634], [5.396, 9.514, 22.164], [0.156, 8.731, 19.033], [8.892, 0.454, 23.693], [3.645, 0.129, 21.873], [5.401, 8.151, 23.643], [7.087, 2.69, 19.485], [0.273, 1.947, 15.002], [5.395, 4.263, 22.176], [2.117, 2.034, 15.942], [3.555, 3.095, 19.562], [2.236, 4.491, 20.08], [2.07, 3.935, 16.565], [5.387, 0.454, 23.691], [2.834, 5.472, 15.51], [6.389, 5.783, 16.162], [7.14, 1.6, 23.275], [2.471, 1.536, 19.178], [8.892, 9.513, 22.166], [7.645, 9.082, 17.017], [8.899, 5.707, 23.697], [3.65, 2.85, 21.687], [4.251, 7.082, 18.187], [3.648, 5.376, 21.883], [8.549, 0.42, 16.868], [0.69, 4.295, 17.858], [6.678, 3.422, 17.661], [7.834, 1.059, 18.623], [8.883, 2.897, 23.651], [7.138, 2.847, 21.69], [1.894, 9.518, 22.16], [5.09, 1.612, 19.1], [0.142, 5.375, 21.882], [0.533, 8.738, 15.843], [7.369, 6.65, 18.496], [9.714, 5.341, 18.525], [9.151, 2.35, 16.09], [4.493, 7.815, 15.618], [7.918, 7.767, 14.506], [7.976, 7.128, 16.473], [5.426, 4.192, 19.97], [0.14, 8.1, 21.682], [7.148, 6.854, 23.275], [7.593, 3.856, 15.73], [7.15, 8.098, 21.685], [0.458, 6.752, 19.353], [2.699, 6.734, 19.88], [8.639, 4.082, 19.753], [7.422, 7.776, 10.329], [5.638, 3.475, 15.148], [4.09, 9.723, 17.5], [0.212, 7.104, 14.564], [7.69, 9.978, 13.717], [8.812, 5.201, 16.756], [0.753, 4.014, 14.947], [5.674, 5.355, 18.109], [4.86, 5.852, 14.452], [5.368, 3.819, 11.788], [8.861, 6.393, 13.254], [7.052, 8.771, 19.259], [5.021, 1.837, 16.52], [1.995, 9.492, 14.664], [3.847, 3.847, 17.653], [1.19, 9.221, 12.25], [2.729, 7.247, 13.333]]}, "notes_on_the_results": {"known_limit": "Where our DFT code holds a lanthanide's 4f shell in the core, it uses pslibrary's PAW files with an added f projector. That projector was set by agreement with VASP, so a repeat in VASP isn't wholly independent. "}, "run_times": ["melt and quench of 2 cells with the learned potential PET-MAD, 64 runs (164 atoms): 2,383 to 6,488 s each on 4 vCPUs (AMD EPYC, Intel Xeon).", "r²SCAN relaxation in our DFT code, 128 runs (164 atoms): 178 to 1,226 s each on 16 vCPUs (AMD EPYC, Intel Xeon).", "HSE06 single point in our DFT code, 4 runs (164 atoms): 500 to 1,017 s each on 16 vCPUs (AMD EPYC, Intel Xeon)."]}